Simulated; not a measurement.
{"series": "CH3CCH* → CH3CC* + H* on NiAl(110)", "what_changes": "the layer that covers the face", "about": "These values are gathered from the members' own records, and the series may have further members that aren't given here. A pair of members is compared in the methods that have both. The methods disagree on it if two put it in opposite orders, each by more than any stated margin, and it's otherwise too close to tell if one is within that margin. Signs are counted likewise. A percentage is null where the mean size is within the margin. Agreement between methods doesn't show that they're right.", "quantities": [{"quantity": "the top above the free molecule, in eV", "methods_and_checks": ["Plane-wave PAW DFT. rev-vdW-DF2 made the structures and vibrations, from starts that learned potentials proposed, and r²SCAN+rVV10, optB88-vdW and RPBE are single points on those structures. optB88-vdW is close kin to rev-vdW-DF2, so their agreement shows little. RPBE has no dispersion, so it binds large fragments too weakly, to the slab and to each other. A star marks what is adsorbed. Energies are electronic, with no zero-point energy unless they say so. PET-MAD ran with D3 dispersion. A covered cell keeps its whole layer, and no barrier to getting through that is counted. Against 15 barriers of small molecules on Ru, Rh, Ir and NiAl, derived from measurements (three are those of functionals that match molecular beams, one of them RPBE), the mean absolute error was 0.41 eV (46% of the mean size) in rev-vdW-DF2, 0.50 (55%) in r²SCAN+rVV10, 0.35 (39%) in optB88-vdW and 0.16 (18%) in RPBE. On average rev-vdW-DF2 put the 7 from the gas 0.56 eV (77%) too low, the 5 splittings on the surface 0.29 eV (31%) too low and the 3 recombinations 0.28 eV (22%) too high. In rev-vdW-DF2, 29 differences between them of over 0.2 eV (0.87 on average) were 58% off, and 86% had the right sign. So rev-vdW-DF2 missed our pass mark (0.2 eV and 25%, with differences under 50% off and 85% right in sign). RPBE met it. Trends between faces are barely tested. No measured case had a halogen, a precursor or a large ligand, or was on Mo or a silicide. That check is of clean faces. Among spectators only two values were checked, water's binding among O on Ru and CO's barrier to burning among O on Rh (with 0.44 of a layer, against the measured 0.5), and the mean absolute error was 0.18 eV (20% of the mean size) in rev-vdW-DF2, 0.33 (37%) in r²SCAN+rVV10, 0.18 (21%) in optB88-vdW and 0.27 (30%) in RPBE. These are too few for a pass."], "members": [{"member": "none", "rev-vdW-DF2": -0.67, "r²SCAN+rVV10": -0.98, "optB88-vdW": -0.51, "RPBE": 0.22}, {"member": "Al(CH3)*, 5 in the cell, or 5.3 a nm²", "note": "Its own record lists doubts. ", "rev-vdW-DF2": -0.08, "r²SCAN+rVV10": -0.38, "optB88-vdW": 0.05, "RPBE": 1.14}, {"member": "Al*, 12 in the cell, or 12.8 a nm²", "rev-vdW-DF2": 0.03, "r²SCAN+rVV10": 0.05, "optB88-vdW": -0.02, "RPBE": 0.84}], "agreement": {"margin": 0.05, "all methods but RPBE": {"on_each_member's_sign": {"agree": 1, "disagree": 0, "too_close_to_tell": 2}, "on_each_pair's_order": {"agree": 2, "disagree": 1}}, "all methods": {"on_each_member's_sign": {"agree": 0, "disagree": 2, "too_close_to_tell": 1}, "on_each_pair's_order": {"agree": 2, "disagree": 1}}, "r²SCAN+rVV10 against rev-vdW-DF2": {"on_each_member's_sign": {"agree": 2, "disagree": 0, "too_close_to_tell": 1}, "on_each_pair's_order": {"agree": 3, "disagree": 0}, "mean_difference": -0.197, "mean_absolute_difference_as_percent_of_the_mean_size": 80.8, "mean_absolute_difference_in_changes_between_members_as_percent_of_their_mean_size": 47.1}, "optB88-vdW against rev-vdW-DF2": {"on_each_member's_sign": {"agree": 1, "disagree": 0, "too_close_to_tell": 2}, "on_each_pair's_order": {"agree": 2, "disagree": 1}, "mean_difference": 0.08, "mean_absolute_difference_as_percent_of_the_mean_size": 43.6, "mean_absolute_difference_in_changes_between_members_as_percent_of_their_mean_size": 30.0}, "RPBE against rev-vdW-DF2": {"on_each_member's_sign": {"agree": 0, "disagree": 2, "too_close_to_tell": 1}, "on_each_pair's_order": {"agree": 2, "disagree": 1}, "mean_difference": 0.973, "mean_absolute_difference_as_percent_of_the_mean_size": 374.4, "mean_absolute_difference_in_changes_between_members_as_percent_of_their_mean_size": 58.6}}}]}